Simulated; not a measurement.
{"material": "AuSn with Zn on 3 of 10 Sn sites", "family": "alloyed compounds of solder joints and wire bonds", "design": {"compound": "AuSn", "pad_additive": "none", "pad_percent": 20, "solder_additive": "Zn", "solder_percent": 30}, "formula": "Au10Sn7Zn3", "started_from": "a measured structure of the plain compound (Zeitschrift für Physikalische Chemie, Abteilung B: Chemie der Elementarprozesse, Aufbau der Materie 14, 91, 1931; Crystallography Open Database 1510301)", "space_group_of_that_start": "P6_3/mmc", "method": "r²SCAN, at 0 K, with the cell and atoms relaxed and without spin–orbit coupling", "check_against_measurements": {"summary": "For plain compounds the change of volume passed its check against diffraction, where differences between two missed by 1.6 percentage points (root mean square, 106 crystals), or 2.1 for those of Fe and Co (19). So did an additive's effect on it in alloys without Fe or Co, missing by 0.8 in 10 series. The heat was compared with calorimetry on 52 crystals, and on 11 additions, whose effects it missed by 3.7 kJ for each mole of atoms, against a bar of 2.5, and the energy above rivals is unchecked.", "properties": {"change of volume": {"bar": "missed, with an error in an additive's effect of 1.01 percentage points in alloys with Fe or Co, the only ones that missed, against a bar of 1 and 1.7 for predicting no change", "least_change_taken_as_resolved": "2.2 percentage points"}, "heat of reaction": {"bar": "missed, with an error in a change of 11 kJ for each mole of atoms, against a bar of 8 and 27 for predicting no change", "least_change_taken_as_resolved": "11.1 kJ/mol of atoms"}}}, "warnings": "The compound is in the lowest of the ordered structures that were tried, which isn't always the one that is known, and it may form only when hot or under pressure. Most measured compounds of Cu, Ni, Fe and Co give out more heat than is calculated, so a positive heat needn't mean that one doesn't form. The rivals are the elements and a list of binary compounds, calculated in the same way, with no solid solutions or ternary compounds. Phonons aren't tested.", "volume_change_on_forming_from_the_solid_elements_percent": 3.97, "heat_of_formation_kJ_per_mole_of_atoms": -16.86, "energy_above_its_rivals_kJ_per_mole_of_atoms": 2.55, "rivals_lowest_mixture_by_shares_of_the_atoms": {"AuSn": 0.7, "AuZn": 0.3}, "largest_move_of_an_atom_on_relaxing_angstrom": 0.29, "largest_strain_of_the_cells_shape_percent": 3.5, "passes_the_test_of_stability": true, "test_of_stability": "On relaxing, no atom moves by over 0.6 Å and the cell's shape strains by at most 12%. The crystal also lies at most 5 kJ for each mole of atoms above its rivals, or, if the compound without additives already lies above its own rivals, at most 5 kJ more than that.", "volume_cubic_angstrom_per_atom": 21.397, "density_g_per_cm3": 11.629, "structure_before_relaxing": {"cell_angstrom": [[6.9317, 0.0, 0.0], [0.0, 7.4001, 0.0], [-0.3482, -3.7001, 8.411]], "symbols": ["Au", "Au", "Sn", "Sn", "Au", "Au", "Sn", "Sn", "Au", "Au", "Sn", "Sn", "Au", "Au", "Sn", "Zn", "Au", "Au", "Zn", "Zn"], "fractional_positions": [[0.8, 0.4, 0.8], [0.5, 0.5, 0.0], [0.45, 0.18333, 0.7], [0.15, 0.61667, 0.9], [0.6, 0.8, 0.6], [0.3, 0.9, 0.8], [0.25, 0.58333, 0.5], [0.95, 0.01667, 0.7], [0.0, 0.0, 0.0], [0.7, 0.1, 0.2], [0.65, 0.78333, 0.9], [0.35, 0.21667, 0.1], [0.4, 0.2, 0.4], [0.1, 0.3, 0.6], [0.05, 0.98333, 0.3], [0.75, 0.41667, 0.5], [0.2, 0.6, 0.2], [0.9, 0.7, 0.4], [0.85, 0.38333, 0.1], [0.55, 0.81667, 0.3]]}, "structure_after_relaxing": {"cell_angstrom": [[6.998, 0.0035, -0.1825], [0.0042, 7.2679, 0.0145], [-0.574, -3.6186, 8.4216]], "symbols": ["Au", "Au", "Sn", "Sn", "Au", "Au", "Sn", "Sn", "Au", "Au", "Sn", "Sn", "Au", "Au", "Sn", "Zn", "Au", "Au", "Zn", "Zn"], "fractional_positions": [[0.80136, 0.40223, 0.80415], [0.5239, 0.51935, 0.02839], [0.45295, 0.1898, 0.70984], [0.15574, 0.61849, 0.8975], [0.59639, 0.77537, 0.58602], [0.30017, 0.90224, 0.79818], [0.24295, 0.57519, 0.49205], [0.94015, 0.00843, 0.68651], [-0.00276, 0.02649, 0.00042], [0.70623, 0.11112, 0.21034], [0.65565, 0.78803, 0.90332], [0.35565, 0.22474, 0.10924], [0.41642, 0.18456, 0.40893], [0.08662, 0.3032, 0.5915], [0.04987, 0.98251, 0.2985], [0.74577, 0.41209, 0.49905], [0.19527, 0.60517, 0.19731], [0.87515, 0.66887, 0.37619], [0.85146, 0.38027, 0.09611], [0.55107, 0.82179, 0.30644]]}, "additives_sites": "One ordered arrangement, the lowest that the learned potential PET-MAD found on relaxing candidates. It also gave the starting volume.", "unused_percentage": "Where the design's additive is \"none\", nothing is added, and the percentage beside it has no effect.", "run_times": ["search of arrangements with the learned potential PET-MAD (20 atoms): 60 s on 16 vCPUs (AMD EPYC).", "r²SCAN relaxation of the cell, 2 runs (20 atoms): 554 to 2,114 s each on 16 vCPUs (AMD EPYC).", "r²SCAN bands in the DFT code (20 atoms): 191 s on 16 vCPUs (Intel Xeon)."]}